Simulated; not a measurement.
{"formula": "Rb2NpRu3O12", "space_group": "P2", "property": "magnetic ground state among collinear orders", "method": {"name": "r²SCAN", "program": "dft", "known_error": "On compounds of Ce, Yb and the actinides in our tests, it told rightly whether a magnet has a net moment or is an antiferromagnet in 29 of 41, and gave moments to 30 of 43 that have no magnetic order."}, "notes": ["The moments are spins alone, and a site's is that within a sphere whose radius is about 0.4 of its atom's shortest bond. That holds only a third to three quarters of a 4d or 5d ion's spin.", "A label such as Np1 counts that element's sites, in the structure's order.", "The values with spin–orbit coupling rest on a further run, with no atom moved and the spins started along c. All the others leave it out. A small change in an actinide's spin doesn't show that the coupling matters little.", "A partly filled 5f shell has several states in r²SCAN, and a calculation can end in one that is up to 0.1 eV per atom above the lowest, with another gap and another ranking of the magnetic orders. An order of the 5f electrons can distort a crystal far more here than it really does: in our tests it strained a cubic one by 3.5%.", "The moments on neptunium are the spins alone, without the orbital moment, which opposes the spin and is usually as large or larger. The real moments on neptunium, and their order, may be quite different, or they may vanish.", "The fillings of the 5f orbitals in these states weren't compared, so some of the difference between them may not be a coupling of the spins.", "Without a U, r²SCAN can turn an insulating oxide or halide with moments into a metal.", "The magnetic orders were compared without spin–orbit coupling, which is strong on Ru, and can change which is lowest.", "r²SCAN can give a metal moments that are too large, or that the real one lacks, and can choose the wrong order."], "caution": "Some of these results are doubtful; see the notes after them.", "structure": {"cell": {"a": 7.417, "b": 7.168, "c": 10.269, "beta": 92.92}, "sites": [["Rb", "2e", 0.2351, 0, 0.3895], ["Rb", "2e", 0.2585, 0.5071, 0.1164], ["Np", "1a", 0, 0.016, 0], ["Np", "1d", 0.5, 0.5148, 0.5], ["Ru", "1b", 0, 0.5162, 0.5], ["Ru", "1c", 0.5, 0.0165, 0], ["Ru", "2e", 0.2484, 0.7643, 0.7492], ["Ru", "2e", 0.2511, 0.2646, 0.7509], ["O", "2e", 0.0563, 0.8119, 0.87], ["O", "2e", 0.0605, 0.2234, 0.8714], ["O", "2e", 0.0682, 0.7178, 0.6171], ["O", "2e", 0.0805, 0.3317, 0.619], ["O", "2e", 0.2348, 0.019, 0.6935], ["O", "2e", 0.2349, 0.5237, 0.4262], ["O", "2e", 0.2644, 0.0214, 0.0746], ["O", "2e", 0.2649, 0.5187, 0.8075], ["O", "2e", 0.4215, 0.8345, 0.8832], ["O", "2e", 0.4298, 0.2144, 0.8837], ["O", "2e", 0.4379, 0.7225, 0.6286], ["O", "2e", 0.4453, 0.3122, 0.6314]], "relaxed_in": "r²SCAN", "starting_structure": "a calculated one from the Alexandria database"}, "values": {"magnetic_order": "ferrimagnetic", "kind_of_order_is_decided_in_this_method": false, "net_moment_μB_per_formula_unit": 0.9, "magnetisation_T": 0.039, "site_moments_μB": {"Np1": -1.01, "Np2": 1.04, "Ru1": 1.18, "Ru2": -0.69, "Ru4": -0.97, "Ru3": 1.13, "O9": -0.08, "O10": 0.05, "O3": 0.19, "O5": -0.08, "O8": 0.08, "O12": -0.07, "O1": 0.1, "O11": 0.06, "O6": 0.08}, "spin_polarisation_at_fermi_level_percent": -5, "with_spin_orbit": {"sizes_of_spin_moments_μB": {"Np": 0.92, "Ru": {"from": 0.71, "to": 1.17}, "O": {"from": 0.01, "to": 0.19}}, "net_spin_moment_μB_per_formula_unit": 0.82}, "without_it_on_the_same_k_points": {"sizes_of_spin_moments_μB": {"Np": 1.03, "Ru": {"from": 0.7, "to": 1.18}, "O": {"from": 0.01, "to": 0.19}}, "net_spin_moment_μB_per_formula_unit": 0.88}, "list_of_orders": [{"order": "spins opposed in 2/3 of the Ru–Ru pairs at 3.56 Å, 2/3 of the Np–Ru pairs at 3.70 Å and 2/3 of the Ru–Ru pairs at 6.17 Å", "energy_meV_per_magnetic_atom": -83}, {"order": "spins opposed in 2/3 of the Ru–Ru pairs at 3.56 Å, 1/3 of the Np–Ru pairs at 3.70 Å and 2/3 of the Ru–Ru pairs at 6.17 Å", "energy_meV_per_magnetic_atom": -82}, {"order": "spins opposed in 2/3 of the Ru–Ru pairs at 3.56 Å, 2/3 of the Np–Ru pairs at 3.70 Å and 1/3 of the Ru–Ru pairs at 6.17 Å", "energy_meV_per_magnetic_atom": -71}, {"order": "the ground state's order (spins opposed in 2/3 of the Ru–Ru pairs at 3.56 Å, 1/3 of the Np–Ru pairs at 3.70 Å and 1/3 of the Ru–Ru pairs at 6.17 Å)", "energy_meV_per_magnetic_atom": -69}, {"order": "parallel spins (no moment on Ru)", "energy_meV_per_magnetic_atom": 0}]}, "ground_state": {"method": "r²SCAN", "program": "dft", "energy_above_hull_meV_per_atom": 25}, "notes_on_the_results": {"notes": ["By their coarse meshes of k-points, the list's energies can be several meV off.", "The polarisation is averaged over about 0.1 eV, and is negative since it favours the minority spin.", "The crystal's structure is within 0.1 Å of space group C2.", "The crystal's relaxation began in space group R-3m with 18 atoms in the primitive cell, and didn't keep that symmetry.", "The magnetic order is undecided, since the lowest states are too close to rank with confidence. One of them has a net moment of 2.9 μB per formula unit, and the values are for another. Spins are parallel out to 3.55 Å, and opposed in all of the Ru3–Ru4 pairs at 3.58 Å and in all of the Ru1–Ru4 pairs at 3.59 Å. The pairs that O bridges at over 140° are Ru–O–Ru at 3.59 Å (143 to 147°), all opposed.", "This is the lowest state found from 14 collinear starts. The list's distances and energies, per Np or Ru atom, are from rougher runs with fewer k-points, on the structure relaxed from parallel spins. With the two compared states relaxed and with the full k-points, this state lies 102 meV per Np or Ru atom below parallel spins. The order that is lowest in the list has no final run to set against this one, so the pattern of the opposed spins is in doubt. The list leaves out further states, from −28 up.", "The majority spin has a gap of 0.38 eV, with the Fermi level within 0.05 eV of its lower edge. r²SCAN puts the filled 5f levels of neptunium too high and the empty ones too low, which can close a gap, and then makes its magnetic order and spin polarisation unreliable.", "Spin–orbit coupling takes the ground state's density of states at the Fermi level from 0.23 to 0.33 per eV per atom."]}}